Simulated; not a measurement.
{"formula": "Y2ZnSb", "space_group": "Amm2", "property": "electric field gradients and quadrupole couplings", "method": {"name": "r²SCAN+rVV10", "program": "dft", "known_error": "In our tests on 74 crystals, 83 quadrupole couplings of various elements lay typically 10% from the measured ones, and within 25% four times in five, though small ones can be far off."}, "notes": ["The gradients are for atoms at rest. Vzz is the tensor's principal value of largest size. A coupling is the size of eQVzz/h, for the isotope's tabulated quadrupole moment Q (Stone, IAEA, INDC(NDS)-0833, 2021). A site's number counts its element's sites in the structure's order.", "Spin–orbit coupling is left out, which can move the gradients at and beside Sb. In our tests it moved some heavy elements' by next to nothing, and Bi's in Bi₂Se₃ by over half."], "caution": "Some of these results are doubtful; see the notes after them.", "values": {"sites": {"Y1": {"Vzz_1e21_V_per_m2": -2.78, "asymmetry": 0.22}, "Y2": {"Vzz_1e21_V_per_m2": -3.78, "asymmetry": 0.79}, "Zn": {"Vzz_1e21_V_per_m2": -2.97, "asymmetry": 0.85, "isotope": "67Zn", "quadrupole_coupling_size_MHz": 8.77, "highest_NQR_line_MHz": 2.38}, "Sb": {"Vzz_1e21_V_per_m2": -7.83, "asymmetry": 0.41, "Vzz_axis": "along b", "isotope": "121Sb", "quadrupole_coupling_size_MHz": 103, "highest_NQR_line_MHz": 29.9}}}, "structure": {"cell": {"a": 4.153, "b": 4.333, "c": 11.16}, "sites": [["Y", "2a", 0, 0, 0], ["Y", "2b", 0.5, 0, 0.2856], ["Zn", "2a", 0, 0, 0.7366], ["Sb", "2b", 0.5, 0, 0.5684]], "relaxed_in": "r²SCAN+rVV10", "starting_structure": "a calculated one from the Alexandria database"}, "ground_state": {"method": "r²SCAN+rVV10", "program": "dft", "energy_above_hull_meV_per_atom": 49, "magnetic_order": "none"}, "notes_on_the_results": {"notes": ["By Löwdin's projections, Sb's p orbital along the axis of Vzz holds 1.35 electrons, and the two across it 1.35 each on average. These counts move charge from anions to cations, so they compare only between sites with like neighbours, and to about 0.03 electron. In our tests an imbalance of under 0.2 electron followed the gradient poorly.", "At Y1, Y2 and Zn, a coarser mesh of k-points may change the gradient by up to a quarter, or by 0.04 × 10²¹ V/m² where it is small.", "Where the asymmetry is near 1, Vzz's sign and axis say little."]}, "run_times": {"this_property": ["r²SCAN+rVV10 single point with electric field gradients, 2 runs (4 atoms): 19 s (3,840 k-points) and 49 s (10,164 k-points) on 16 vCPUs (AMD EPYC).", "r²SCAN+rVV10 single point (4 atoms, 2,048 k-points): 14 s on 16 vCPUs (AMD EPYC).", "Together these used 22 vCPU-minutes."]}}